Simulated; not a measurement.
{"formula": "La3BSe6", "space_group": "Cmc2_1", "property": "refractive index and optical absorption", "method": {"name": "r²SCAN+rVV10 by independent particles, moved to HSE06's gap, without excitons, local fields, phonons or spin–orbit coupling", "program": "dft", "known_error": "In our tests on 54 crystals with direct gaps over 1.2 eV, it missed the refractive index measured below the gap by 3% on average, while Abbe numbers were about a quarter too high, and absorption near the edge was often only half the measured."}, "notes": ["Local fields, which are strong in a molecule or a molecular ion, would lower the index most along its bonds, and can halve the birefringence. r²SCAN+rVV10 misplaces the f levels of La, so the transitions from or to them are unreliable.", "The onsets share the error of HSE06's gap. In our tests on 150 semiconductors to which it gave 1 to 4 eV, HSE06 missed the measured gap by 0.3 eV on average, and was up to about 1 eV too narrow in ionic ones.", "Coordinates of k are in the reciprocal axes of the conventional cell.", "The remaining notes are on the crystal's structure and ground state.", "The gap in r²SCAN+rVV10 is typically 20 to 30% too narrow, by our tests."], "structure": {"cell": {"a": 11.532, "b": 14.135, "c": 6.804}, "sites": [["La", "4a", 0, 0.1066, 0], ["La", "8b", 0.1825, 0.3983, 0.0835], ["B", "4a", 0, 0.3055, 0.6338], ["Se", "4a", 0, 0.2902, 0.3267], ["Se", "4a", 0, 0.4462, 0.7426], ["Se", "8b", 0.148, 0.2463, 0.7603], ["Se", "8b", 0.1601, 0.0258, 0.2945]], "relaxed_in": "r²SCAN+rVV10", "starting_structure": "a calculated one from the Alexandria database"}, "values": {"refractive_index_at_long_wavelengths": 2.58, "electronic_permittivity": 6.67, "refractive_index_at_589_nm": 2.81, "refractive_index_at_589_nm_by_polarisation": {"along a": 2.82, "along b": 2.74, "along c": 2.85}, "birefringence_at_long_wavelengths": 0.07, "birefringence_at_589_nm": 0.108, "abbe_number": null, "onset_of_direct_absorption_at_1_per_μm_eV": 2.59, "onset_above_band_gap_eV": 0.34, "onset_of_direct_absorption_at_10_per_μm_eV": 3.25, "direct_absorption_at_589_nm_per_μm": 0, "efficiency_of_an_ideal_solar_cell_0.5_μm_thick_by_direct_absorption_percent": 10.7}, "ground_state": {"method": "r²SCAN+rVV10", "program": "dft", "energy_above_hull_meV_per_atom": 118, "magnetic_order": "none"}, "notes_on_the_results": {"notes": ["Every transition is moved up by 0.44 eV, which makes the least direct gap 2.28 eV, as in HSE06. The band gap in HSE06 is 2.26 eV, and without phonons nothing is absorbed between the two.", "The transition across r²SCAN+rVV10's least direct gap, at the zone-boundary point k = (0, 1, 0), is weak: its Kane energy 2|p|²/m is 0.09 eV, as a mean over polarisations (0.00 along a, 0.00 along b and 0.28 along c). The first transition at that point whose mean Kane energy is 1 eV or more lies 1.44 eV higher.", "Direct absorption that is under 1 per μm, but can still matter in a thick piece, begins at the least direct gap of 2.28 eV.", "Some polarisation reaches 1 per μm at 2.48 eV, and at 2.75 eV all of them do, a spread of 0.26 eV. By axis, it is first reached at 2.56 eV along a, 2.75 eV along b and 2.48 eV along c.", "Up to 9 eV, the mean ε₂, smoothed by 0.1 eV, has a peak of 11 at 6.1 eV.", "The mean index rises by 0.2520 from 656 to 486 nm, for an Abbe number of 7.2, which doesn't count, since the crystal absorbs at or near those wavelengths.", "Sunlight (AM1.5G) offers 9.6 mA/cm² above the band gap of 2.26 eV, of which a film 500 nm thick on a mirror, with no reflection at its front, absorbs 6.0. With only the radiative loss of a perfect absorber with that gap, a film's efficiency would be 10.7%."]}, "run_times": {"this_property": ["HSE06 single point with band energies (20 atoms, 16 k-points, bands at 3 k-points): 1.8 min on 16 vCPUs (Intel Xeon).", "r²SCAN+rVV10 single point with independent-particle optics (20 atoms, 32 k-points, 16-point k-mesh for the optics, 303 bands, k·p interpolation between the k-points): 7.1 min on 4 vCPUs (Intel Xeon).", "r²SCAN+rVV10 single point with independent-particle optics (20 atoms, 32 k-points, 1 k-point for the optics, 109 empty bands): 3.5 min on 4 vCPUs (Intel Xeon).", "Together these used 71 vCPU-minutes."]}}